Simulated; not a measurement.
{"formula": "TiV2Co9", "space_group": "P4/mmm", "property": "magnetocrystalline anisotropy and orbital moments", "method": {"name": "r²SCAN with spin–orbit coupling, in the projected form, by second variation, summed by tetrahedra, without the spins' canting", "program": "dft", "known_error": "On 20 ferromagnetic metals in our tests, given their measured structures and orders, it had the measured easy direction for 16 and the anisotropy constant within a factor of two for 10, but another order can reverse its sign. r²SCAN has no unique form for spins that can tilt. On 60 random magnets with small cells, in the DFT code but with smearing, older PAW data and coarser k-meshes, the spin–orbit part in its multicollinear form, which we trust less, differed from the projected form's by a median of 21%, and had the other sign for 6."}, "notes": ["The anisotropy is for 0 K, and includes the dipolar energy. We haven't tested the orbital moments against measurements.", "The remaining notes are on the crystal's structure and ground state.", "r²SCAN puts the magnetic metals Cr, Fe and Co too low in energy beside many of their compounds, so one that has been made can seem unstable, most of all where that element is among its competing phases.", "r²SCAN can give a metal moments that are too large, or that the real one lacks, and can choose the wrong order."], "values": {"anisotropy_constant_MJ_per_m3": -0.042, "anisotropy_energy_meV_per_magnetic_atom": -0.0032, "easy_plane_at_right_angles_to": "c", "direction_is_clear_of_the_k_point_error": true, "field_that_turns_it_out_of_the_plane_T": 0.19, "spin_magnetisation_T": 0.58, "orbital_moments_μB": {"spins along c": {"Ti": -0.01, "V": -0.017, "Co1": 0.053, "Co2": 0.057, "Co3": 0.046, "Co4": 0.053}, "spins along a": {"Ti": -0.013, "V": -0.016, "Co1": 0.047, "Co2": 0.054, "Co3": 0.057, "Co4": 0.051}}}, "structure": {"cell": {"a": 3.539, "c": 10.618}, "sites": [["Ti", "1a", 0, 0, 0], ["V", "2g", 0, 0, 0.3329], ["Co", "1c", 0.5, 0.5, 0], ["Co", "2e", 0, 0.5, 0.5], ["Co", "2h", 0.5, 0.5, 0.3361], ["Co", "4i", 0, 0.5, 0.1739]], "relaxed_in": "r²SCAN", "starting_structure": "a calculated one from the Alexandria database"}, "ground_state": {"method": "r²SCAN", "program": "dft", "energy_above_hull_meV_per_atom": 39, "magnetic_order": "ferrimagnetic"}, "notes_on_the_results": {"notes": ["In the calculated order, spins are opposed in all of the Co4–V pairs at 2.45 Å and in none of the Co3–Co4 pairs at 2.47 Å. An element's sites are numbered as they come in the structure. The real crystal's pattern can be another.", "Spin–orbit coupling is added to the collinear state by second variation. In r²SCAN the spin moments within atomic spheres are Ti −0.56, V −1.19, Co1 1.12, Co2 1.26, Co3 1.29, Co4 1.19 μB. The magnetic atoms are taken to be those of V, Co1, Co2, Co3 and Co4.", "The spins lie in the plane at right angles to c. Along c they cost 0.0032 meV per magnetic atom more, so K = −0.042 MJ/m³, to within about 0.008 from the k-points and how they are summed.", "In meV per magnetic atom, the energy along a less that along c is made of −0.0041 from spin–orbit coupling in second variation with smearing, +0.0007 from removing the smearing and +0.0003 from the dipolar fields between the atoms (without a sample's shape). Half the change in each element's spin–orbit energy is Ti +0.0000, V −0.0011, Co −0.0030. That splits what two elements cause together equally between them, and would add up to the first part if second order were exact.", "Orbital moments are means over a site's atoms, projected on orthogonalised (Löwdin) atomic orbitals, in second variation, and positive where parallel to the atom's spin.", "As a magnet it has no easy axis, and so no magnetic hardness.", "The dipolar part is summed over the spin density of the run without spin–orbit coupling. It leaves out each atom's field on itself, taking an atom to be all the points that lie nearest to it. With touching spheres as the atoms, it would be +0.0002 meV per magnetic atom, in place of +0.0003.", "In its projected form, r²SCAN sees the spin density only along the direction that is being tested, so a tilt of the spins away from that direction has no exchange field. Symmetry lets the spins cant when they lie along some of these directions. The projected form leaves out the energy of that canting, which can exceed the whole anisotropy, and reverse its sign.", "The finest k-mesh has 2,304 points. The directions' energies are summed on it by tetrahedra, which have no smearing but converge more slowly with the k-mesh. The density, the spin and orbital moments and the elements' shares have a Gaussian smearing of 0.1 eV. The PAW data and the cutoff, of 561 eV, are the defaults of the DFT code."]}, "run_times": {"this_property": ["r²SCAN single point (12 atoms, 288 k-points, spin-polarised): 59 s on 4 vCPUs (Intel Xeon).", "NumPy and SciPy, dipolar sum over the spin density: 9 s on 4 vCPUs (Intel Xeon).", "r²SCAN single point with force-theorem magnetic anisotropy, continued from the converged state (12 atoms, 288 k-points, 2,304-point k-mesh for the non-self-consistent bands, spin-polarised): 13 min on 4 vCPUs (Intel Xeon).", "Together these used 55 vCPU-minutes."]}}